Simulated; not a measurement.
{"formula": "CsBePO4", "space_group": "Pnma", "property": "lattice thermal conductivity", "of": {"temperature_K": 600}, "method": {"name": "the phonons' Boltzmann equation by relaxation times, with three-phonon and isotope scattering, and wave-like tunnelling between branches, on forces from r²SCAN", "program": "The DFT code and phono3py 4.13, with our own scripts for the force constants", "known_error": "In our tests near 300 K, some in PBEsol, crystals that were too anharmonic for this method or had imaginary modes came out at 0.3 to 4 times the measured value."}, "notes": ["An element's sites are numbered in the order in which the structure lists them.", "The remaining notes are on the crystal's structure and ground state.", "The gap in r²SCAN is typically 20 to 30% too narrow, by our tests."], "caution": "Some of these results are doubtful; see the notes after them.", "values": {"conductivity_W_per_m_K": null}, "structure": {"cell": {"a": 8.682, "b": 5.152, "c": 8.885}, "sites": [["Cs", "4c", 0.0069, 0.25, 0.1992], ["Be", "4c", 0.3243, 0.25, 0.911], ["P", "4c", 0.1841, 0.25, 0.583], ["O", "4c", 0.0093, 0.25, 0.5972], ["O", "4c", 0.2572, 0.25, 0.7394], ["O", "8d", 0.2394, 0.0077, 0.4973]], "relaxed_in": "r²SCAN", "starting_structure": "a measured one from the Crystallography Open Database"}, "ground_state": {"method": "r²SCAN", "program": "dft", "energy_above_hull_meV_per_atom": 0, "magnetic_order": "none"}, "notes_on_the_results": {"notes": ["The conductivity isn't settled, since the fitted force constants give imaginary phonons, among them one of 13i cm⁻¹ at Γ, with 98% of its kinetic energy on O (59% on O3 and 39% on O2), so the crystal may be unstable at 0 K in this method, though the error from the fit or the k-points can be as large in a soft mode.", "With the imaginary modes simply left out, phono3py gives 1.3 W/(m K) at 600 K, as a mean over directions, with principal values from 0.77 to 1.7. That is by relaxation times and tunnelling, and without four-phonon scattering. It may be far off, and counts as no value. In our test in DFT, five real crystals with modes of up to 110i cm⁻¹ came out at 0.3 to 1.9 times their measured conductivities.", "Its harmonic spectrum, by frozen waves, leaves it unsettled whether any mode is imaginary. The lowest came out at 13i cm⁻¹ at Γ."]}, "run_times": {"this_property": ["Drawing of randomly displaced supercells: 3 s on 4 vCPUs (AMD EPYC).", "r²SCAN single point, 54 runs: from 7 s (84 atoms, 3 k-points) to 26 s (140 atoms, 4 k-points) on 16 vCPUs (AMD EPYC), summing to 12 min.", "r²SCAN DFPT permittivity and Born charges with their ground state (28 atoms, 24 k-points, further k-points of its own for the field's response): 17 s on 16 vCPUs (AMD EPYC).", "phono3py, harmonic phonons, after a fit of force constants to given forces (28 atoms, 225 q-points): 71 s on 16 vCPUs (AMD EPYC).", "phono3py, phonon Boltzmann transport by relaxation times with three-phonon scattering, after a fit of force constants to given forces (28 atoms, 225 q-points): 3.9 min on 16 vCPUs (AMD EPYC).", "Together these used 4.6 vCPU-hours."]}}